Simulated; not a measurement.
{"formula": "La2WO6", "space_group": "Pmn2_1", "property": "second-order optical susceptibility", "method": {"name": "r²SCAN perturbation theory to third order, for the electrons at low frequency with the ions held", "program": "The DFT code, with our own scripts for the figures over directions", "known_error": "In our tests on 17 crystals with gaps over 1.5 eV in r²SCAN, a main entry was typically 15% from the one measured with infrared light and at worst 3 times it, in NaNO₂, and small entries were far rougher."}, "notes": ["The response has local fields but no excitons, and keeps r²SCAN's own gap, which is about 3.3 eV on its k-mesh, though a mesh can miss the band edges.", "d is half of χ⁽²⁾, in Voigt's notation with x, y and z along a, b and c. Symmetry, and Kleinman's at low frequency, gives the entries that aren't listed, and all change sign in the inverted crystal.", "A powder's d is Kurtz and Perry's root mean square over orientations, which ignores phase matching. The largest d is a size, without its sign.", "Miller's ratio is the powder's d over the cube of the mean linear susceptibility.", "The values leave out spin–orbit coupling.", "The remaining notes are on the crystal's structure and ground state.", "A real form can lie above another if it is made at high pressure or temperature. DFT can also misrank two forms, as r²SCAN puts rutile above anatase, and hcp Co above bcc.", "In a wide-gap oxide of Ti, V, Nb, Ta, Mo or W, the gap in r²SCAN is typically 0 to 15% below the measured edge of absorption, by our tests."], "values": {"powder_d_pm_per_V": 0.86, "largest_d_with_pump_and_harmonic_polarised_alike_pm_per_V": 1.13, "light_polarised_for_that_d": "at θ = 54° from z and φ = 0° from x", "d_pm_per_V": {"d31": 0.97, "d32": 0.76, "d33": 0.08}, "refractive_indices_for_light_polarised": {"along a": 2.081, "along b": 2.064, "along c": 2.084}, "miller_ratio_pm_per_V": 0.024}, "structure": {"cell": {"a": 16.578, "b": 8.89, "c": 5.529}, "sites": [["La", "2a", 0, 0.0371, 0], ["La", "2a", 0, 0.7106, 0.4158], ["La", "4b", 0.1598, 0.0059, 0.5065], ["La", "4b", 0.1811, 0.3411, 0.0371], ["W", "2a", 0, 0.2492, 0.5205], ["W", "4b", 0.1682, 0.7299, 0.989], ["O", "2a", 0, 0.0077, 0.5414], ["O", "2a", 0, 0.4482, 0.5373], ["O", "4b", 0.0794, 0.2117, 0.2743], ["O", "4b", 0.0837, 0.2139, 0.7565], ["O", "4b", 0.0957, 0.874, 0.17], ["O", "4b", 0.0996, 0.7709, 0.7283], ["O", "4b", 0.1108, 0.5828, 0.1494], ["O", "4b", 0.2296, 0.572, 0.8593], ["O", "4b", 0.2416, 0.798, 0.231], ["O", "4b", 0.2449, 0.8608, 0.7701]], "relaxed_in": "r²SCAN", "starting_structure": "a measured one from the Crystallography Open Database"}, "ground_state": {"method": "r²SCAN", "program": "dft", "energy_above_hull_meV_per_atom": 7, "magnetic_order": "none"}, "notes_on_the_results": {"notes": ["The remaining notes are on the crystal's structure and ground state.", "The crystal lies 7 meV per atom above another structure of this formula, one from the Materials Project in space group P2_12_12_1."]}, "run_times": {"this_property": ["r²SCAN DFPT Raman tensors and χ⁽²⁾ with their ground state (54 atoms, 6 k-points, 24-point k-mesh for the density and further k-points of its own for the field's response): 9.3 min on 16 vCPUs (AMD EPYC)."]}}